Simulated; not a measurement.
{"formula": "Sc2ZrAlO", "space_group": "P4/mmm", "property": "orbital make-up of the electronic states", "method": {"name": "r²SCAN, with Löwdin's projections of the states", "program": "our DFT code", "known_error": "In our tests on 61 crystals, our DFT code and VASP agreed within 0.05 eV on a centre and 1 point on a share nine times in ten, but another choice of orbitals often changes a share by 10 to 60% of itself, and typically moves a centre by 0.1 eV, or by 0.3 for an early metal's d and 0.7 for a metal's p."}, "notes": ["Our DFT code projects the states on free atoms' orbitals, made orthogonal by Löwdin's method, and our own script averages over energy, so counts and shares are approximate.", "A shell's centre is the mean energy of the middle 80% of its filled states, over all its element's atoms, and its marks are the means around their 10% and 90% points. Its count includes its share of the bonds, so a formally empty shell has one too.", "What a shell has below the lowest energy that is counted, as in the 2s bands of N, O and F, is left out, so its count can be short.", "Energies are from the Fermi level, and states are counted down to −12 eV. A shell may have gaps between its marks, so its centre is a mean and needn't be a level. Weight in a distant band can pull a mark far out, and the centre too.", "Densities of states are of both spins, and are converged to about 5%, except beside narrow peaks and in dips. Those at the Fermi level are averaged over about 0.1 eV, so beside a steep edge they take in its tail.", "The rest of the states lies in shells that aren't named, such as most elements' outer s, or in no orbital, as between the atoms. Most metals' empty p shells aren't projected on, so their neighbours' counts and shares take in part of that weight.", "The d shell of Sc is wide enough to take in part of the neighbours' states, so its weight in the filled states and at the Fermi level can be too high."], "values": {"filled_shells": {"Sc 3d": {"electrons_per_atom": 1.8, "centre_eV": -2.16, "lower_mark_eV": -6.9, "upper_mark_eV": -0.2}, "Zr 4d": {"electrons_per_atom": 3.2, "centre_eV": -1.89, "lower_mark_eV": -6.3, "upper_mark_eV": -0.3}, "Al 3p": {"electrons_per_atom": 2.6, "centre_eV": -2.34, "lower_mark_eV": -3.7, "upper_mark_eV": -1.6}, "O 2p": {"electrons_per_atom": 4.9, "centre_eV": -7.16, "lower_mark_eV": -7.9, "upper_mark_eV": -6.3}}, "states_at_the_fermi_level_per_eV_per_atom": 0.6, "mean_states_per_eV_per_atom_in_ranges_from_the_fermi_level": {"−1.5 to 0 eV": 0.44, "−0.3 to 0 eV": 0.62, "0 to 0.3 eV": 0.56, "0 to 1.5 eV": 0.9}, "shares_at_the_fermi_level_percent": {"Sc 3d": 52, "Zr 4d": 34, "Al 3p": 3, "O 2p": 2, "the rest": 9}, "states_at_the_fermi_level_per_eV_per_atom_of_its_element": {"Sc 3d": 0.78, "Zr 4d": 1.02, "Al 3p": 0.082, "O 2p": 0.056}}, "structure": {"cell": {"a": 4.291, "c": 4.588}, "sites": [["Sc", "2e", 0, 0.5, 0.5], ["Zr", "1a", 0, 0, 0], ["Al", "1c", 0.5, 0.5, 0], ["O", "1b", 0, 0, 0.5]], "relaxed_in": "r²SCAN", "starting_structure": "a calculated one from the Alexandria database"}, "ground_state": {"method": "r²SCAN", "program": "our DFT code", "energy_above_hull_meV_per_atom": 66, "magnetic_order": "none"}, "notes_on_the_results": {"notes": ["Within 1.5 eV of the Fermi level the density of states, per eV and atom and averaged over about 0.1 eV, is highest (1.60) at +1.10 eV. It stays above half of that from +0.48 to +1.33 eV. Within 1.5 eV of the Fermi level it is lowest (0.21) at −1.25 eV."]}, "run_times": {"this_property": ["Our DFT code, r²SCAN single point with density of states (5 atoms, 8×8×8 k-mesh, 3,150-point k-mesh for the density of states): 18 s on 4 vCPUs (AMD EPYC)."]}}